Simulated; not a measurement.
{"formula": "Rb2SnBr6", "space_group": "Fm-3m", "property": "Bader charges", "method": {"name": "r²SCAN+rVV10, with Bader's analysis of the density", "program": "our DFT code", "known_error": "In our tests on over 100 crystals, our DFT code's and VASP's mean charges of an element differed by 0.01 e in the median, and by about 0.3 e at most, in perchlorates, where our DFT code's match a calculation with all the electrons."}, "notes": ["A Bader charge is not an oxidation state: in a salt it's usually smaller, and in an alloy it also counts how the atoms share the space.", "Our own script averages the atoms' charges, and gives any maximum of the density on a bond between two like atoms of a non-metal or metalloid to those atoms.", "The values leave out spin–orbit coupling.", "The remaining notes are on the crystal's structure and ground state.", "The gap of a halide in r²SCAN+rVV10 is typically 25 to 35% too narrow, by our tests."], "values": {"mean_charges_e": {"Rb": 0.87, "Sn": 1.8, "Br": -0.59}, "mean_basin_volumes_Å3": {"Rb": 29.2, "Sn": 14.3, "Br": 37.3}}, "structure": {"cell": {"a": 10.588}, "sites": [["Rb", "8c", 0.25, 0.25, 0.25], ["Sn", "4a", 0, 0, 0], ["Br", "24e", 0.2468, 0, 0]], "relaxed_in": "r²SCAN+rVV10", "starting_structure": "a calculated one from the Materials Project"}, "ground_state": {"method": "r²SCAN+rVV10", "program": "our DFT code", "energy_above_hull_meV_per_atom": 0, "magnetic_order": "none"}, "run_times": {"this_property": ["Our DFT code, r²SCAN+rVV10 single point with Bader charges (9 atoms, 5×5×5 k-mesh): 11 s on 4 vCPUs (AMD EPYC)."]}}